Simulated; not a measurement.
{"material": "amorphous Si₇₈Al₂₂ oxide", "family": "silicate glasses and oxynitrides", "design": {"base": "Si", "second": "Al", "second_percent": 22, "third": null, "third_percent": 0, "fourth": null, "fourth_percent": 0, "nitrogen": 0}, "nominal_atomic_percent": {"Al": 7.61, "O": 65.4, "Si": 26.99}, "method": "One cell of this glass, which learned potentials quenched from the melt and DFT then relaxed. One cell's values scatter about the glass's. Springs kept the hot anions from pairing. So fast a quench leaves more disorder than a real glass has, and the composition may really crystallise or unmix. VASP then calculated the cells in r²SCAN+rVV10 at one k-point, without spin. A cell counts as relaxed if no force is over 0.15 eV/Å. A learned potential proposes how the ions follow a strain or a field, and directions in which it slides are pinned. That can leave one cell's modulus a fifth too high. The moduli are Voigt's averages, an upper bound. Neighbours are counted within 1.32 times the cation's usual distance to its three nearest anions, and their means are over the cations. The mean bond length averages each kind of bond's median. The formation energy is from the elements' crystals and molecules, whose runs had their own cutoff and k-meshes, with no correction. The electrons' responses are plain r²SCAN's. The spectrum is of independent electrons on a finer mesh, with the empty bands raised by HSE06's shift. Tauc's line is fitted where α is 30,000 to 200,000 per cm, and no gap is given where it ends well below the cells' lowest transitions. The index is at 633 nm, from ε∞ in a finite field, with that spectrum's dispersion.", "check_against_measurements": {"summary": "Against measurements on dense films and bulk glasses of oxides and oxynitrides, this method's mean error, and its root-mean-square error in a change, were: density 1% low and 5% (45 cases); Young's modulus 18% low and 21% (29 cases); index 1% high and 3% (34 cases); dielectric constant κ 3% low and 37% (76 cases); Tauc gap 13% low and 23% (31 cases, and 1 with no value). Over amorphous materials of all sorts, they were 1% high and 2% for 50 bond lengths, and 1% high and 13% for 53 coordination numbers. No formation energy or thermal conductivity was compared.", "properties": {"density": {"bar": "met", "least_change_taken_as_resolved": "12%"}, "Young's modulus": {"bar": "missed, with an error in a change of 21% (23% among films), against a bar of 11% and 64% for predicting no change", "least_change_taken_as_resolved": "26%"}, "refractive index": {"bar": "missed, with an error in a change of 4.1% among films, against a bar of 3.5% and 19% for predicting no change", "least_change_taken_as_resolved": "7%"}, "dielectric constant κ": {"bar": "missed, with an error in a change of 37% (45% among films), against a bar of 15% and 90% for predicting no change", "least_change_taken_as_resolved": "57%"}, "Tauc gap": {"bar": "missed, with an error in a change of 23%, against a bar of 9% and 39% for predicting no change", "least_change_taken_as_resolved": "26%"}, "mean bond length": {"bar": "missed, with an error in a change of 2.7% among films, against a bar of 2% and 22% for predicting no change", "least_change_taken_as_resolved": "4%"}, "mean coordination number": {"bar": "missed, with an error in a change of 13% (15% among films), against a bar of 10% and 69% for predicting no change", "least_change_taken_as_resolved": "17%"}}}, "atoms_in_the_cell": {"Al": 8, "O": 66, "Si": 27}, "density_g_per_cm3": 2.488, "youngs_modulus_gpa": 84.582, "mean_coordination": 4.057, "mean_bond_length_angstrom": 1.66, "formation_energy_ev_per_atom": -3.006, "static_dielectric_constant": 4.731, "refractive_index": 1.524, "tauc_gap_ev": 6.939, "bulk_modulus_gpa": 49.891, "shear_modulus_gpa": 34.738, "electronic_dielectric_constant": 2.296, "hse06_gap_between_levels_at_gamma_ev": 6.005, "failures": [], "structure_from_the_learned_potential": {"cubic_cell_side_angstrom": 11.099, "positions_angstrom": {"Al": [[5.394, 9.706, 4.214], [2.216, 9.36, 7.639], [7.399, 9.46, 6.836], [9.647, 10.133, 5.552], [6.325, 6.175, 2.441], [4.128, 8.025, 9.831], [7.85, 7.751, 4.239], [0.858, 3.977, 6.426]], "O": [[0.088, 10.755, 2.642], [4.515, 2.533, 2.732], [2.551, 3.638, 6.415], [11.068, 2.501, 6.367], [9.651, 6.423, 0.897], [0.565, 8.23, 2.826], [6.973, 9.037, 8.461], [5.714, 9.148, 2.585], [1.695, 4.302, 10.804], [5.266, 4.202, 4.735], [6.933, 2.379, 3.781], [9.456, 8.665, 9.305], [0.737, 1.901, 3.884], [4.144, 8.828, 4.922], [9.001, 4.942, 7.062], [3.323, 6.336, 10.465], [9.838, 5.132, 9.74], [9.244, 8.842, 6.735], [4.867, 9.141, 0.032], [6.292, 6.576, 4.206], [4.687, 0.182, 9.498], [3.103, 8.523, 1.896], [5.133, 6.897, 1.419], [8.291, 11.001, 6.442], [6.892, 10.968, 10.847], [7.885, 1.195, 8.737], [7.077, 4.176, 8.789], [3.284, 10.759, 7.277], [1.755, 6.302, 1.512], [0.463, 9.555, 7.873], [9.854, 3.693, 0.836], [6.907, 9.058, 5.158], [7.787, 7.303, 2.429], [4.87, 0.215, 3.839], [5.25, 6.853, 9.177], [11.065, 2.498, 9.917], [0.734, 4.559, 8.319], [6.264, 4.479, 2.339], [10.745, 6.966, 7.81], [2.574, 0.72, 2.474], [9.405, 9.242, 4.009], [9.322, 1.577, 4.554], [6.514, 5.597, 6.647], [2.366, 2.596, 8.85], [4.702, 0.429, 1.118], [5.204, 4.486, 10.602], [7.681, 4.978, 0.114], [9.569, 9.005, 1.453], [2.879, 8.835, 9.141], [7.664, 7.97, 10.966], [2.224, 8.057, 6.465], [2.526, 6.968, 3.982], [7.514, 2.387, 6.341], [0.801, 6.615, 10.097], [6.892, 2.469, 10.795], [7.916, 6.647, 8.658], [11.08, 5.128, 5.505], [11.061, 11.059, 5.507], [4.497, 2.079, 7.596], [8.693, 4.134, 4.648], [0.442, 1.737, 1.248], [9.168, 1.222, 0.015], [4.178, 6.358, 5.85], [3.936, 4.631, 8.352], [6.003, 0.135, 7.168], [8.96, 6.699, 5.009]], "Si": [[1.858, 5.898, 11.079], [10.874, 1.511, 5.139], [3.235, 7.594, 5.34], [8.68, 7.719, 1.107], [1.992, 7.52, 2.587], [1.0, 0.994, 2.575], [1.197, 3.424, 9.522], [9.287, 5.04, 0.159], [9.484, 5.282, 5.519], [6.715, 3.999, 10.362], [4.492, 5.496, 9.572], [4.183, 0.947, 2.598], [10.39, 2.256, 0.276], [7.617, 5.335, 7.783], [11.014, 5.898, 8.944], [5.533, 5.666, 5.374], [5.72, 3.395, 3.38], [10.491, 9.325, 2.753], [4.498, 0.462, 7.883], [7.74, 1.16, 10.357], [8.133, 2.638, 4.822], [4.706, 8.422, 1.607], [7.925, 8.09, 9.359], [7.405, 1.047, 7.204], [10.354, 8.556, 7.949], [5.271, 10.807, 10.917], [3.376, 3.234, 7.711]]}}, "structure_relaxed_by_dft": {"cubic_cell_side_angstrom": 11.066, "positions_angstrom": {"Al": [[5.385, 9.684, 4.202], [2.197, 9.347, 7.61], [7.331, 9.476, 6.832], [9.61, 10.107, 5.546], [6.301, 6.169, 2.446], [4.133, 7.998, 9.789], [7.831, 7.746, 4.236], [0.872, 3.971, 6.389]], "O": [[0.07, 10.736, 2.645], [4.482, 2.536, 2.725], [2.561, 3.616, 6.363], [11.043, 2.496, 6.361], [9.63, 6.409, 0.901], [0.55, 8.208, 2.826], [6.919, 9.006, 8.448], [5.699, 9.136, 2.569], [1.695, 4.284, 10.747], [5.248, 4.184, 4.73], [6.914, 2.367, 3.753], [9.412, 8.639, 9.296], [0.742, 1.905, 3.878], [4.14, 8.788, 4.895], [8.99, 4.903, 7.043], [3.313, 6.322, 10.421], [9.812, 5.103, 9.707], [9.193, 8.83, 6.731], [4.845, 9.112, 0.028], [6.263, 6.57, 4.207], [4.681, 0.194, 9.466], [3.08, 8.508, 1.892], [5.101, 6.873, 1.422], [8.279, 10.989, 6.43], [6.882, 10.904, 10.822], [7.86, 1.202, 8.721], [7.062, 4.141, 8.774], [3.273, 10.736, 7.235], [1.744, 6.282, 1.502], [0.456, 9.538, 7.876], [9.84, 3.676, 0.833], [6.883, 9.051, 5.147], [7.762, 7.284, 2.435], [4.864, 0.226, 3.841], [5.257, 6.824, 9.15], [11.029, 2.482, 9.867], [0.74, 4.544, 8.268], [6.243, 4.475, 2.333], [10.699, 6.952, 7.773], [2.568, 0.683, 2.481], [9.361, 9.213, 4.004], [9.297, 1.564, 4.549], [6.495, 5.566, 6.639], [2.372, 2.576, 8.797], [4.691, 0.435, 1.113], [5.175, 4.455, 10.581], [7.658, 4.961, 0.125], [9.528, 8.994, 1.439], [2.897, 8.813, 9.084], [7.615, 7.929, 10.943], [2.188, 8.053, 6.429], [2.516, 6.934, 3.969], [7.483, 2.404, 6.317], [0.796, 6.598, 10.051], [6.864, 2.442, 10.788], [7.901, 6.618, 8.631], [11.062, 5.121, 5.468], [11.041, 11.013, 5.503], [4.519, 2.074, 7.561], [8.676, 4.127, 4.616], [0.471, 1.734, 1.234], [9.156, 1.196, 0.022], [4.153, 6.338, 5.855], [3.931, 4.615, 8.317], [6.003, 0.112, 7.142], [8.922, 6.685, 5.014]], "Si": [[1.85, 5.879, 11.035], [10.853, 1.501, 5.134], [3.215, 7.569, 5.323], [8.647, 7.697, 1.107], [1.974, 7.496, 2.578], [1.002, 0.993, 2.57], [1.198, 3.403, 9.467], [9.266, 5.023, 0.163], [9.464, 5.27, 5.499], [6.691, 3.974, 10.349], [4.485, 5.473, 9.544], [4.169, 0.946, 2.595], [10.373, 2.238, 0.269], [7.604, 5.298, 7.767], [10.975, 5.875, 8.898], [5.512, 5.65, 5.372], [5.697, 3.387, 3.367], [10.445, 9.306, 2.744], [4.492, 0.458, 7.851], [7.722, 1.141, 10.343], [8.11, 2.634, 4.796], [4.683, 8.402, 1.603], [7.881, 8.057, 9.336], [7.392, 1.067, 7.186], [10.309, 8.54, 7.936], [5.259, 10.77, 10.885], [3.386, 3.222, 7.663]]}}, "run_times": ["melt and quench on the learned potential PET-MAD-S 1.6, 2 runs (101 to 104 atoms): 3,274 to 3,720 s each on 4 vCPUs (Intel Xeon).", "r²SCAN+rVV10 relaxation in VASP, 6 runs (101 to 104 atoms): 225 to 570 s each on 16 vCPUs (AMD EPYC, Intel Xeon).", "r²SCAN response to a field in VASP, 4 runs (101 to 104 atoms): 794 to 2,216 s each on 16 vCPUs (AMD EPYC, Intel Xeon).", "r²SCAN response to a field in VASP (again, by damped steps, as the Born charges had missed their sum rule), 3 runs (101 to 104 atoms): 963 to 2,648 s each on 16 vCPUs (AMD EPYC, Intel Xeon).", "r²SCAN+rVV10 force constants in VASP, 4 runs (101 to 104 atoms): 463 to 755 s each on 16 vCPUs (AMD EPYC, Intel Xeon).", "r²SCAN+rVV10 elastic constants in VASP, 6 runs (101 to 104 atoms): 578 to 1,223 s each on 16 vCPUs (AMD EPYC, Intel Xeon).", "HSE06 levels in VASP, 4 runs (101 to 104 atoms): 112 to 204 s each on 16 vCPUs (AMD EPYC, Intel Xeon).", "r²SCAN optical spectrum in VASP, 4 runs (101 to 104 atoms): 370 to 792 s each on 16 vCPUs (AMD EPYC, Intel Xeon).", "melt and quench on the learned potential PET-MAD-S 1.6 (with VASP's single points, to correct its pressure), 4 runs (101 to 104 atoms): 5,660 to 9,640 s each on 4 vCPUs (AMD EPYC)."]}